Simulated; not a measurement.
{"formula": "RbCuUTe3", "space_group": "Cmcm", "property": "orbital make-up of the electronic states", "method": {"name": "r²SCAN+rVV10, with Löwdin's projections of the states", "program": "our DFT code", "known_error": "In our tests on 61 crystals, our DFT code and VASP agreed within 0.05 eV on a centre and 1 point on a share nine times in ten, but another choice of orbitals often changes a share by 10 to 60% of itself, and typically moves a centre by 0.1 eV, or by 0.3 for an early metal's d and 0.7 for a metal's p."}, "notes": ["Our DFT code projects the states on free atoms' orbitals, made orthogonal by Löwdin's method, and our own script averages over energy, so counts and shares are approximate.", "A shell's centre is the mean energy of the middle 80% of its filled states, over all its element's atoms, and its marks are the means around their 10% and 90% points. Its count includes its share of the bonds, so a formally empty shell has one too.", "Energies are from the valence-band top, and states are counted down to −12 eV, or −17 for Rb 4p, U 6d, Te 5s and Te 5p. A shell may have gaps between its marks, so its centre is a mean and needn't be a level. Weight in a distant band can pull a mark far out, and the centre too.", "In reality the 5f states of U are much changed by spin–orbit coupling and by correlation, which are left out, so their figures are only a rough guide.", "The shares of the highest filled and the lowest empty state are means over any states that are degenerate with them. Those within 0.3 eV can differ, since a flatter band nearby can outweigh that state.", "The rest of the states lies in shells that aren't named, such as most elements' outer s, or in no orbital, as between the atoms. Most metals' empty p shells aren't projected on, so their neighbours' counts and shares take in part of that weight.", "The d shell of U is wide enough to take in part of the neighbours' states, so its weight in the filled states can be too high.", "These states are calculated without spin–orbit coupling, which would split Rb 4p and Te 5p.", "The remaining notes are on the crystal's structure and ground state.", "A partly filled 5f shell has several states in r²SCAN, and a calculation can end in one that is up to 0.1 eV per atom above the lowest, with another gap and another ranking of the magnetic orders.", "The ground state's moments on uranium are the spins alone, without the orbital moments that spin–orbit coupling brings. The real moments on uranium, and their order, may be quite different, or they may vanish.", "With moments on an open 5f shell, the gap in r²SCAN+rVV10 was typically one to two thirds of HSE06's in our tests, both without spin–orbit coupling, which may narrow them.", "r²SCAN+rVV10 can choose the wrong magnetic order, or give one to a crystal that really has none."], "caution": "The crystal's structure or ground state is in some doubt; see the notes after the results.", "values": {"filled_shells": {"Rb 4p": {"electrons_per_atom": 6.0, "centre_eV": -11.3, "lower_mark_eV": -11.6, "upper_mark_eV": -10.7}, "Cu 3d": {"electrons_per_atom": 9.8, "centre_eV": -2.15, "lower_mark_eV": -3.1, "upper_mark_eV": -0.9}, "U 6d": {"electrons_per_atom": 2.5, "centre_eV": null, "lower_mark_eV": null, "upper_mark_eV": -1.1}, "U 5f": {"electrons_per_atom": 3.0, "centre_eV": -0.51, "lower_mark_eV": -1.8, "upper_mark_eV": -0.1}, "Te 5s": {"electrons_per_atom": 1.7, "centre_eV": -10.61, "lower_mark_eV": -11.5, "upper_mark_eV": -8.8}, "Te 5p": {"electrons_per_atom": 4.6, "centre_eV": -2.2, "lower_mark_eV": -3.8, "upper_mark_eV": -0.7}}, "shares_within_0.3_eV_of_the_valence_band_top_percent": {"U 5f": 78, "Te 5p": 17, "Cu 3d": 2, "U 6d": 1, "the rest": 1}, "shares_within_0.3_eV_of_the_conduction_band_bottom_percent": {"U 5f": 78, "Te 5p": 12, "U 6d": 4, "Cu 3d": 2, "Te 5s": 1, "the rest": 2}, "shares_of_the_highest_filled_state_percent": {"U 5f": 70, "Te 5p": 27, "Cu 3d": 1, "the rest": 1}, "shares_of_the_lowest_empty_state_percent": {"U 5f": 83, "U 6d": 7, "Te 5p": 7, "Cu 3d": 2, "the rest": 1}}, "structure": {"cell": {"a": 4.335, "b": 15.924, "c": 11.436}, "sites": [["Rb", "4c", 0, 0.2558, 0.25], ["Cu", "4c", 0, 0.5346, 0.25], ["U", "4a", 0, 0, 0], ["Te", "4c", 0, 0.9376, 0.25], ["Te", "8f", 0, 0.3709, 0.5635]], "relaxed_in": "r²SCAN+rVV10", "starting_structure": "a calculated one from the Open Quantum Materials Database"}, "ground_state": {"method": "r²SCAN+rVV10", "program": "our DFT code", "energy_above_hull_meV_per_atom": 0, "magnetic_order": "antiferromagnetic"}, "notes_on_the_results": {"notes": ["Part of U 6d lies far down, among the s bands, which pull its lower mark down to −10.5 eV, and can pull its centre too, which comes out at −3.34 eV, so neither is given as a value.", "The highest energy at which Rb 4p holds most of the states is −11.05 eV, with no empty range between that and the next filled states.", "The remaining notes are on the crystal's structure and ground state.", "The ground state's band edges weren't searched for again with spin–orbit coupling, so its gap with that may be too wide."]}, "run_times": {"this_property": ["Our DFT code, r²SCAN+rVV10 single point with density of states (24 atoms, 48 k-points, 245-point k-mesh for the density of states, spin-polarised): 11 min on 16 vCPUs (Intel Xeon)."]}}